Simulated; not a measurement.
{"formula": "Na2CaP2S6·8H2O", "space_group": "C2/c", "property": "point defect", "of": {"defect": "Na vacancy", "site": ["Na", "4e", 0, 0.1712, 0.25]}, "method": {"name": "r²SCAN+rVV10 supercell at one k-point, searched from several starting structures in PBEsol, corrected for its size, and set against HSE06's band edges", "program": "VASP 6.6.1, with our DFT code for the band edges and the permittivity, and pydefect 0.10.1 for the correction"}, "notes": ["Charges from +3 to −1 were calculated, in a supercell of 70 atoms whose images lie 8.6 Å apart. There, at one mean-value k-point, away from Γ, VASP relaxed 16 defect structures with PBEsol, and then, with r²SCAN+rVV10, the best at each charge that the defect held. A relaxation stops, often at its first step in the second functional, once it is predicted to gain under 4 meV more in the first or 8 meV in the second, and that gain is counted. One that runs out of steps may have up to 50 meV left. The size correction (after Kumagai and Oba) uses a static permittivity of 5.4 to 5.9 by axis. Of two sites it is on the one that is lowest at a charge of +1, by 0.29 eV in PBEsol. Its other charges were started only there, and on another site its levels may differ.", "The remaining notes are on the crystal's structure and ground state.", "The gap in r²SCAN+rVV10 is typically 20 to 30% too narrow, by our tests."], "caution": "Some of these results are doubtful; see the notes after them.", "values": {"stable_charges": null, "transition_levels": null, "formation_energy_with_fermi_level_at_valence_band_top_eV": null, "formation_energy_with_fermi_level_in_mid_gap_eV": null}, "structure": {"cell": {"a": 14.459, "b": 9.22, "c": 14.057, "beta": 115.59}, "sites": [["Na", "4c", 0.25, 0.25, 0], ["Na", "4e", 0, 0.1712, 0.25], ["Ca", "4e", 0, 0.7468, 0.25], ["H", "8f", 0.0384, 0.3098, 0.9726], ["H", "8f", 0.0535, 0.0218, 0.9197], ["H", "8f", 0.065, 0.0359, 0.6279], ["H", "8f", 0.0838, 0.4404, 0.9403], ["H", "8f", 0.145, 0.5026, 0.7994], ["H", "8f", 0.1375, 0.4378, 0.6971], ["H", "8f", 0.199, 0.0685, 0.8273], ["H", "8f", 0.2173, 0.215, 0.7826], ["P", "8f", 0.1999, 0.2368, 0.5426], ["O", "8f", 0.0074, 0.0422, 0.6469], ["O", "8f", 0.0818, 0.3335, 0.937], ["O", "8f", 0.0952, 0.4597, 0.7338], ["O", "8f", 0.1831, 0.1727, 0.8232], ["S", "8f", 0.0642, 0.326, 0.4471], ["S", "8f", 0.1885, 0.0209, 0.5653], ["S", "8f", 0.2222, 0.1633, 0.316]], "relaxed_in": "r²SCAN+rVV10", "starting_structure": "a measured one from the Crystallography Open Database"}, "ground_state": {"method": "r²SCAN+rVV10", "program": "our DFT code", "energy_above_hull_meV_per_atom": 12, "magnetic_order": "none"}, "notes_on_the_results": {"notes": ["The band edges are HSE06's, by our DFT code, 4.5 eV apart. Aligned by the mean electrostatic potential, HSE06's valence-band top lies 0.42 eV below r²SCAN+rVV10's, and its conduction-band bottom 0.34 eV above r²SCAN+rVV10's, whose gap is 3.71 eV with the supercell's settings. Unless it is said below, a deep level stays put while those edges move, so its depth changes by that edge's shift.", "The defect's levels aren't settled, since at a charge of +3 and +2 the whole cell rearranged.", "The study goes on without counting those runs of the defect, so none of the numbers below is settled. That leaves no calculated state at a charge of +3 and +2, though one there may be stable. It may lie far lower, so any formation energy below may be far too high, and any charge beyond those that were calculated is a guess. The perfect crystal itself may gain by the distortion that one of the defect's states sets off. As the Fermi level rises through the gap, the defect's charge goes from 0 to −1. (0/−1) lies 1.28 eV above the valence-band top and 3.19 eV below the conduction-band bottom: its hole traps itself on a pair of S that were 3.34 Å apart. That comes from the closed shell's own orbital, counted from the band edge, which avoids the self-interaction that spreads such a carrier. This level moves with that edge, so HSE06's shift is no part of its depth.", "At a charge of −1, its 2 nearest O (at first 2.47 Å away) move about 0.25 Å outwards, its 4 nearest H (at first 2.80 to 2.98 Å away) move about 0.05 Å outwards, and its 4 nearest S (at first 2.89 to 2.93 Å away) move by under 0.05 Å on average. At a charge of 0 the defect has the trapped hole. It is shared by two S, which close from 3.34 to 3.06 Å and hold 58% and 28% of its orbital. Farther out, one H at 2.24 Å moves most, by 1.19 Å.", "Formation energy, not settled: 0.75 eV with the Fermi level in mid-gap (1.70 eV at the valence-band top and −1.49 eV at the conduction-band bottom), with a chemical potential, counted from the element at 0 K, of −2.01 eV for Na, in equilibrium with solid Na₂HPO₄ from the Materials Project and solid NaH₂PO₄ from the Materials Project. By these energies the crystal can't form from H₂ and O₂ at 1000 K and 1 bar (−0.71 eV for H and −1.10 eV for O), so, of the growths that its competing phases allow, the one that needs the least of those gases is taken, whether or not it is the best. Under the conditions that favour it least, it costs 0.02 eV more. Where the energy is below zero, the defect would form until it had moved the Fermi level. These energies put the crystal 12 meV per atom above its competing phases of other formulas, which is within the functional's error, so it is taken as level with them, which narrows the chemical potentials' range or fixes them.", "At a charge of 0 the defect can capture an electron from the conduction-band bottom, which frees 3.19 eV. Its luminescence isn't settled, since its levels aren't, so these numbers are only for information. The atoms then move, by 3.3 amu^½ Å in mass-weighted distance, and give 0.94 eV to phonons, so the emission peaks at 2.26 eV. Of that relaxation, 0.21 eV is the correction for the cell's size, mostly for the ions' polarisation beyond it. The motion and its forces are only those within the cell. By the forces that set off that motion, the phonons' mean energy is 72 meV, and so the Huang–Rhys factor is 13. That makes the band 0.61 eV wide at half its height in the cold, and 0.65 eV at 300 K. The two states' parabolas cross 1.4 eV up, which is the classical barrier to capture without light. Any error in HSE06's gap passes into these energies.", "At a charge of +1 at least one starting structure didn't settle, or rearranged the whole cell, and is left out. At a charge of +1, r²SCAN+rVV10's own state would be stable. It is left out, since this method can't put a further hole's energy on the same footing as the trapped first one's, so the defect may well turn positive.", "These further numbers aren't settled. States at a charge of +3 and +2 aren't counted, since the whole cell rearranged. A state at a charge of +1 isn't counted, since this method can't put a further, loosely held hole on the same footing as the trapped first one. If they are counted, then by r²SCAN+rVV10's own states, at +3, +2, +1 and −1, without the trapped one, (+3/+1) lies 0.29 eV above the valence-band top, (+1/−1) lies 0.83 eV above the valence-band top and the uncounted state at a charge of +2 misses being stable by 0.20 eV."], "on_the_method": {"known_error": "This sort of defect wasn't checked systematically, but donors' levels deeper than 0.1 eV were 0.4 eV from measured ones on average, and anion vacancies' 0.6 eV; formation energies were 0.5 eV off for Schottky and Frenkel pairs, nearly all in halides, and a like calculation of neutral oxygen vacancies was 0.8 eV off."}}, "run_times": {"this_property": ["Our DFT code, r²SCAN single point, 2 runs (70 atoms): 6 s (15 k-points) and 23 s (63 k-points) on 16 vCPUs (AMD EPYC).", "Our DFT code, r²SCAN single point with band energies, 4 runs (70 atoms): from 25 s (15 k-points, bands at 30 k-points) to 36 s (15 k-points, bands at 59 k-points) on 16 vCPUs, summing to 1.9 min.", "Our DFT code, HSE06 single point with band energies (70 atoms, 9 k-points, bands at 4 k-points): 3.7 min on 32 vCPUs (Intel Xeon).", "Our DFT code, r²SCAN DFPT Γ-point phonons, permittivity and Born charges with their ground state (70 atoms, 15 k-points, further k-points of its own for the field's response): 3.0 min on 16 vCPUs (Intel Xeon).", "pydefect, finite-size charge corrections, 35 runs: 2 to 3 s each on 4 vCPUs (AMD EPYC), summing to 88 s.", "Its runs, timed or not, include those on the perfect crystal, and any on an element, but not those behind its hull of competing phases."]}}